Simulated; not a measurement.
{"property": "hyperfine couplings of a paramagnetic defect, as ESR and ENDOR would see them", "host": "rutile SnO₂", "formula": "SnO2", "defect": "Co on a site of Sn", "symbol": "Co_Sn", "charge": 1, "spin_S": "1", "method": "Every coupling is calculated by DFT, and not measured, in the plane-wave PAW program VASP 6.6.1 (a patched build), with the tensors as in Szász, Hornos, Marsman and Gali (Phys. Rev. B 88, 075202). Each is under its method's name: the screened hybrid HSE06; DD-PBE0, an unscreened hybrid with a share of 1/ε∞ = 0.243 of exact exchange (with ε∞ from r²SCAN in our DFT code); the meta-GGA r²SCAN; or the GGA PBEsol. With less exact exchange a trapped carrier tends to spread further. The cell has 120 sites, on r²SCAN's lattice from our DFT code, with the Γ point alone, a cutoff of 400 eV and the PAW files Co_pv, O and Sn_d_GW. The starting structure and the spin came from an earlier search over sites, shapes and spins, in r²SCAN and HSE06 in our DFT code. HSE06 relaxed it at that spin, aiming at forces under 0.05 eV/Å. Each method was then made self-consistent at that one structure and spin, from HSE06's orbitals. The contact term includes VASP's perturbative term for the core's polarisation at Co and O, which VASP finds with a GGA's potential in every method. It leaves out the frozen core's polarisation at Sn. No zero-field splitting is given, since this method can't give one for spins on heavier atoms or on separate anions. The calculation is scalar-relativistic, with no spin–orbit coupling, and so has no g shift and no orbital term. It has no vibrations either. Nuclear spins, moments and abundances are from EasySpin's table, after Stone (IAEA INDC(NDS)-0658 and 0650).", "lab_check": "For transition-metal guests' own nuclei, the method missed its check against 28 measured couplings: HSE06's median error in a coupling's size was 39%, with 8 within 30%. DD-PBE0's was 39%, r²SCAN's 51% and PBEsol's 48%. Even the 16 d³ and d⁵ ions of V to Fe, which have little orbital moment, were all too small in size in HSE06, by 30 to 57%. The 5 d⁷ and d⁸ ions of Co, Ni and Cu, whose orbital term is left out, were all too large, by 15 to 216%. For nuclei other than transition-metal guests' own, the method passed its check against 73 measured couplings of 45 centres: HSE06's median error in a coupling's size was 7%, with 65 within 30%. DD-PBE0's was 7%, r²SCAN's 10% and PBEsol's 19%. HSE06's median error in 16 measured quadrupole couplings' sizes was 8%, and 58 of 71 centres had the point group of their source's model. Signs weren't checked, and many of the measured values were read from abstracts or from others' tables. Another 8 measured centres have no finished calculation.", "known_error": "In tests in HSE06 on a few centres, the largest coupling of the atom with the most spin changed by up to 7% in a cell twice as large (5 centres, in SiC, AlN, Si₃N₄ and HfO₂), by up to 3% with a higher cutoff and finer grids (9 centres), and by under 1% when relaxed further (10). In the first two of those tests, weaker couplings changed by up to 11% and 6%. All of those were at the Γ point. For five more centres in smaller cells of InGaZnO₄, In₂O₃ and ZnO, three of them at a mean-value point, the higher cutoff and finer grids changed none by over 4%. In narrower gaps the spin reaches further, and the errors are larger: for Se⁺ in Si, in PBEsol, 512 sites on a mesh changed the nearest Si's coupling by about 20%, and a weaker one by over a factor of two. Each PAW file was tested on a few small radicals or free ions, against all-electron X2C in PySCF in the same functional, with the coupling's operator by our own code. Each isotope below has VASP's error in a for the worst test with s-like spin, and for the worst with pure p or d spin, whose a comes from polarisation alone, where there was such a test. Those errors are percentages of the all-electron HSE06 value, and a positive one lies on the side away from zero. With p or d spin, much of r²SCAN's and PBEsol's difference from HSE06 in a is this error in the core's treatment, so b and the atoms' spins compare the functionals more fairly. The field gradients weren't tested in that way. Quadrupole couplings of B, Zn, Ga, Ge and In may be somewhat off. Searching 47 defects again, with three times the random moves, found a state that was over 0.1 eV lower at 5 of their 154 stable charges (3%), all in oxides.", "definitions": "Couplings are for H = S·A·I, with the state's whole spin S, and include the sign of the isotope's magnetic moment. The isotropic part a is the contact term. The axial part b is half of the dipolar principal value of largest size, so an axial tensor has a + 2b along its axis and a − b across it. At g = 2, 28.0 MHz splits a line by 1 mT. Vzz is the electric field gradient's principal value of largest size, and η is |Vxx − Vyy|/|Vzz|. In the methods other than HSE06, b and Vzz are from the principal values whose axes lie nearest to HSE06's. An atom's spin is the net spin, in electrons, of all the space that is nearer to it than to any other atom, so a vacancy's is shared among its neighbours. The parts by angular momentum are those within its PAW sphere, which misses much of a diffuse orbital and can take in some of a neighbour's. Places are in Å from the defect's middle. They and the axes are in the Cartesian frame of the primitive cell below. A small v is a vacancy.", "notes": ["Another state, with S = 2, was relaxed too, and in HSE06 lies 0.07 eV above this one, which is too close to tell which is the ground state.", "In PBEsol the spin on its main atom has another shape than in HSE06, so the electronic state there is probably another one.", "In PBEsol a level is partly filled, or a filled one lies above an empty one, so there the state isn't a gapped ground state at this spin.", "Spin lies in the d shell of Co. Except in high-spin d⁵ and octahedral d³, the missing orbital term can change its couplings by up to a factor of three, or even their sign."], "structure_in_HSE06": {"in_words": "One Co lies on a 6-fold site of Sn, with 6 O at 1.81 to 1.99 Å.", "atoms_as_element_x_y_z_spin": ["Co 0.00 0.00 0.00 1.00", "O 1.28 1.28 0.00 0.03", "O 0.78 -0.95 -1.46 0.03", "O -0.96 0.78 1.46 0.03", "O 0.79 -0.95 1.46 0.03", "O -0.96 0.79 -1.46 0.03", "O -1.41 -1.40 0.00 0.86"]}, "spin_on_all_atoms_by_element": {"HSE06": {"Co": 1.0, "O": 1.02, "Sn": -0.02}, "DD-PBE0": {"Co": 0.99, "O": 1.02, "Sn": -0.02}, "r²SCAN": {"Co": 0.78, "O": 1.25, "Sn": -0.03}, "PBEsol": {"Co": 1.02, "O": 1.0, "Sn": -0.02}}, "isotopes": {"⁵⁹Co": {"I": "7/2", "γ/2π_MHz/T": 10.077, "Q_barn": 0.42, "natural_abundance_percent": 100.0, "tests_on_radicals": {"with pure d spin": {"all_electron_a_in_HSE06_MHz": -307, "VASP's_error_percent": {"HSE06": 6, "r²SCAN": 34, "PBEsol": 7}}}}, "¹⁷O": {"I": "5/2", "γ/2π_MHz/T": -5.774, "Q_barn": -0.0256, "natural_abundance_percent": 0.038, "tests_on_radicals": {"with s-like spin": {"all_electron_a_in_HSE06_MHz": -275, "VASP's_error_percent": {"HSE06": 3, "r²SCAN": 15, "PBEsol": 6}}, "with pure p spin": {"all_electron_a_in_HSE06_MHz": -58.8, "VASP's_error_percent": {"HSE06": 5, "r²SCAN": 69, "PBEsol": 19}}, "VASP's_error_in_b_in_HSE06_percent": 2}}, "¹¹⁹Sn": {"I": "1/2", "γ/2π_MHz/T": -15.966, "natural_abundance_percent": 8.59, "tests_on_radicals": {"with s-like spin": {"all_electron_a_in_HSE06_MHz": -4108, "VASP's_error_percent": {"HSE06": -2, "r²SCAN": -3, "PBEsol": 4}}, "with pure p spin": {"all_electron_a_in_HSE06_MHz": -1134, "VASP's_error_percent": {"HSE06": -9, "r²SCAN": -22, "PBEsol": 8}}, "VASP's_error_in_b_in_HSE06_percent": 0}}}, "about_the_shells": "No symmetry was imposed on the runs. The approximate point group has those of the crystal's operations that keep the nearby atoms within 0.07 Å (0.2 Å in a flexible network, if its bonds match), and the main spins and their couplings within 15%, in HSE06 or on a mesh if one was run. Spins and tensors are averaged over it, since the supercell and its k-point often have less symmetry than the defect. Where they split like nuclei by more than that, the group found is too low. A shell is the nuclei of one element that lie about as far from the defect's middle and whose principal values match within about 5% of the largest, by symmetry or by chance. Its values are their mean, and its place, neighbours and axis are those of one of them. Only the defect's own atoms, those with the most spin and the most strongly coupled are given, and none that lies nearly as close to the defect's image in the next cell. The values are for one frozen structure, whose spin can be gathered on fewer atoms than ESR finds. A real centre that hops or tunnels between like distortions shows their average, and one on another of the host's sites may differ.", "approximate_point_group": "C2v", "shells": [{"nucleus": "⁵⁹Co", "count": 1, "role": "the defect's own and the one with the most spin in HSE06", "place_Å": "0.00 0.00 0.00", "neighbours": "6 O at 1.81 to 1.99 Å", "spin_on_each_atom": {"HSE06": 0.997, "DD-PBE0": 0.992, "r²SCAN": 0.784, "PBEsol": 1.018}, "spin_in_its_sphere_in_HSE06": {"s": 0.003, "p": 0.003, "d": 0.978}, "isotropic_a_MHz": {"HSE06": -72.8, "DD-PBE0": -73.2, "r²SCAN": -66.9, "PBEsol": -84.9}, "core's_part_of_a_in_HSE06_MHz": -131, "axial_b_MHz": {"HSE06": -64.2, "DD-PBE0": -64.3, "r²SCAN": -50.2, "PBEsol": -40.2}, "principal_values_in_HSE06_MHz": [-201, -17.3, 0.24], "axis_of_b_in_HSE06": "0.00 0.00 1.00", "quadrupole_coupling_eQVzz/h_MHz": {"HSE06": -134, "DD-PBE0": -134, "r²SCAN": -111, "PBEsol": -56.4}, "η_in_HSE06": 0.43}, {"nucleus": "¹⁷O", "count": 1, "place_Å": "-1.41 -1.40 0.00", "from_the_nearest_atom_with_the_most_spin_Å": 1.99, "neighbours": "1 Co at 1.99 Å and 2 Sn at 2.28 Å", "spin_on_each_atom": {"HSE06": 0.863, "DD-PBE0": 0.861, "r²SCAN": 0.629, "PBEsol": 0.302}, "spin_in_its_sphere_in_HSE06": {"s": 0.013, "p": 0.693}, "isotropic_a_MHz": {"HSE06": -28.6, "DD-PBE0": -28.2, "r²SCAN": -37.3, "PBEsol": -6.27}, "core's_part_of_a_in_HSE06_MHz": 55.5, "axial_b_MHz": {"HSE06": -64.1, "DD-PBE0": -64.0, "r²SCAN": -47.3, "PBEsol": -23.2}, "principal_values_in_HSE06_MHz": [-157, 35.8, 35.3], "axis_of_b_in_HSE06": "0.71 -0.71 0.00", "quadrupole_coupling_eQVzz/h_MHz": {"HSE06": -11.7, "DD-PBE0": -11.7, "r²SCAN": -6.03, "PBEsol": 2.42}, "η_in_HSE06": 0.44}, {"nucleus": "¹¹⁹Sn", "count": 2, "place_Å": "-2.52 -2.51 -1.66", "from_the_nearest_atom_with_the_most_spin_Å": 3.92, "neighbours": "6 O at 2.03 to 2.28 Å", "spin_on_each_atom": {"HSE06": -0.006, "DD-PBE0": -0.005, "r²SCAN": -0.006, "PBEsol": -0.003}, "spin_in_its_sphere_in_HSE06": {"s": -0.002, "p": -0.005, "d": -0.003, "f": 0.001}, "isotropic_a_MHz": {"HSE06": 36.2, "DD-PBE0": 36.5, "r²SCAN": 46.0, "PBEsol": 38.5}, "axial_b_MHz": {"HSE06": 2.41, "DD-PBE0": 2.38, "r²SCAN": 2.37, "PBEsol": 1.05}, "principal_values_in_HSE06_MHz": [41.0, 34.9, 32.7], "axis_of_b_in_HSE06": "0.54 0.54 0.64"}, {"nucleus": "¹⁷O", "count": 1, "place_Å": "1.28 1.28 0.00", "from_the_nearest_atom_with_the_most_spin_Å": 1.81, "neighbours": "1 Co at 1.81 Å and 2 Sn at 2.13 Å", "spin_on_each_atom": {"HSE06": 0.029, "DD-PBE0": 0.03, "r²SCAN": 0.101, "PBEsol": 0.142}, "spin_in_its_sphere_in_HSE06": {"p": 0.022}, "isotropic_a_MHz": {"HSE06": -0.14, "DD-PBE0": -0.13, "r²SCAN": -4.18, "PBEsol": -3.55}, "core's_part_of_a_in_HSE06_MHz": 2.14, "axial_b_MHz": {"HSE06": -9.99, "DD-PBE0": -10.0, "r²SCAN": -10.9, "PBEsol": -10.5}, "principal_values_in_HSE06_MHz": [-20.1, 16.5, 3.21], "axis_of_b_in_HSE06": "0.71 -0.71 0.00", "quadrupole_coupling_eQVzz/h_MHz": {"HSE06": -7.39, "DD-PBE0": -7.35, "r²SCAN": -5.91, "PBEsol": -5.49}, "η_in_HSE06": 0.87}, {"nucleus": "¹¹⁹Sn", "count": 2, "place_Å": "-0.10 -0.10 3.14", "from_the_nearest_atom_with_the_most_spin_Å": 3.15, "neighbours": "6 O at 2.06 to 2.09 Å", "spin_on_each_atom": {"HSE06": -0.002, "DD-PBE0": -0.002, "r²SCAN": -0.004, "PBEsol": -0.002}, "spin_in_its_sphere_in_HSE06": {"s": -0.001, "p": -0.001, "d": -0.001}, "isotropic_a_MHz": {"HSE06": 19.0, "DD-PBE0": 19.2, "r²SCAN": 61.7, "PBEsol": 57.7}, "axial_b_MHz": {"HSE06": -0.4, "DD-PBE0": -0.4, "r²SCAN": -0.2, "PBEsol": -0.4}, "principal_values_in_HSE06_MHz": [19.6, 19.3, 18.2], "axis_of_b_in_HSE06": "0.14 0.14 0.98"}, {"nucleus": "¹⁷O", "count": 4, "place_Å": "0.79 -0.95 1.46", "from_the_nearest_atom_with_the_most_spin_Å": 1.91, "neighbours": "1 Co at 1.91 Å and 2 Sn at 2.09 to 2.11 Å", "spin_on_each_atom": {"HSE06": 0.026, "DD-PBE0": 0.027, "r²SCAN": 0.081, "PBEsol": 0.079}, "spin_in_its_sphere_in_HSE06": {"s": 0.001, "p": 0.023}, "isotropic_a_MHz": {"HSE06": -3.82, "DD-PBE0": -3.75, "r²SCAN": -5.02, "PBEsol": -2.85}, "core's_part_of_a_in_HSE06_MHz": 2.03, "axial_b_MHz": {"HSE06": -7.16, "DD-PBE0": -7.18, "r²SCAN": -8.8, "PBEsol": -8.15}, "principal_values_in_HSE06_MHz": [-18.1, 7.43, -0.75], "axis_of_b_in_HSE06": "0.79 0.52 0.33", "quadrupole_coupling_eQVzz/h_MHz": {"HSE06": 7.12, "DD-PBE0": 7.09, "r²SCAN": 6.09, "PBEsol": 6.52}, "η_in_HSE06": 0.74}, {"nucleus": "¹¹⁹Sn", "count": 4, "place_Å": "2.26 -2.46 1.58", "from_the_nearest_atom_with_the_most_spin_Å": 3.7, "neighbours": "6 O at 2.05 to 2.11 Å", "spin_on_each_atom": {"HSE06": 0.0, "DD-PBE0": 0.0, "r²SCAN": -0.001, "PBEsol": -0.001}, "spin_in_its_sphere_in_HSE06": {"d": -0.001}, "isotropic_a_MHz": {"HSE06": -9.84, "DD-PBE0": -9.73, "r²SCAN": 6.06, "PBEsol": 9.95}, "axial_b_MHz": {"HSE06": -0.23, "DD-PBE0": -0.23, "r²SCAN": -0.24, "PBEsol": -0.22}, "principal_values_in_HSE06_MHz": [-10.3, -9.67, -9.54], "axis_of_b_in_HSE06": "0.66 -0.37 0.65"}, {"nucleus": "¹¹⁹Sn", "count": 2, "place_Å": "2.27 2.26 -1.61", "from_the_nearest_atom_with_the_most_spin_Å": 3.58, "neighbours": "6 O at 2.04 to 2.13 Å", "spin_on_each_atom": {"HSE06": 0.0, "DD-PBE0": 0.0, "r²SCAN": -0.001, "PBEsol": 0.0}, "spin_in_its_sphere_in_HSE06": {"p": -0.001, "d": -0.001}, "isotropic_a_MHz": {"HSE06": -7.79, "DD-PBE0": -7.32, "r²SCAN": 18.0, "PBEsol": 24.0}, "axial_b_MHz": {"HSE06": 0.67, "DD-PBE0": 0.67, "r²SCAN": 0.73, "PBEsol": -0.36}, "principal_values_in_HSE06_MHz": [-8.77, -8.15, -6.46], "axis_of_b_in_HSE06": "-0.44 -0.44 0.79"}], "agreement_between_methods": {"about": "Each is against HSE06. The overlap is 1 − Σ|s − s′|/Σ(|s| + |s′|) over all atoms, and is 1 where their spins are the same. The counts and the mean are over the shells above that have a principal value of 5 MHz or more in HSE06, and the mean is of the changes' sizes, in the principal value whose axis lies nearest to that of HSE06's largest. DD-PBE0 has nearly HSE06's share of exact exchange in this host, so their agreement is little test.", "DD-PBE0": {"overlap_of_the_atoms'_spins": 1.0, "shells_with_the_same_sign_of_a": "8 of 8", "same_strongest_shell": true, "mean_change_in_the_largest_principal_value_percent": 1}, "r²SCAN": {"overlap_of_the_atoms'_spins": 0.78, "shells_with_the_same_sign_of_a": "6 of 8", "same_strongest_shell": true, "mean_change_in_the_largest_principal_value_percent": 97}, "PBEsol": {"overlap_of_the_atoms'_spins": 0.72, "shells_with_the_same_sign_of_a": "6 of 8", "same_strongest_shell": true, "mean_change_in_the_largest_principal_value_percent": 110}}, "host_crystal": {"space_group": "P4_2/mnm", "primitive_cell_Å": ["0.0000 0.0000 3.2007", "4.7596 0.0000 0.0000", "0.0000 4.7596 0.0000"], "supercell_matrix": [[-2, 2, -1], [2, -1, -2], [-2, -2, 1]], "nearest_image_Å": 12.4}, "run_times": ["a rough start in PBEsol or PBEsol+U, an HSE06 relaxation, and the couplings in HSE06 and then in the three other methods, in VASP (120 atoms): 30,510 s on 16 vCPUs (Intel Xeon).", "a rough start in PBEsol or PBEsol+U and an HSE06 relaxation of the other state, in VASP (120 atoms): 6,504 s on 16 vCPUs (Intel Xeon)."]}